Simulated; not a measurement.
{"film": "amorphous As₂Se₃", "guest": "Be", "charge": "0", "method": "Plane-wave PAW DFT in our DFT code, at Γ, in fixed periodic cells with one added atom of the guest. Many starts were proposed by a learned potential, and r²SCAN found every structure here, with a cutoff of 330 eV, coarse grids and a held total spin. Energies are single points at those structures, with a free spin and the program's search for lower electronic states, in r²SCAN, r²SCAN+rVV10 and PBEsol at 570 eV, and in HSE06 and DD-PBE0 at 510 eV. (The cutoffs are smooth, and the program's warnings quote their upper ends, 10% higher.) Another method may prefer another site, spin or path than r²SCAN's. DD-PBE0 is PBE0 with 1/ε∞ of exact exchange, here 0.13. A full shell with a wide gap was tested for a magnetic state only in r²SCAN. There is no spin–orbit coupling, and no thermal or zero-point term. A cell's highest filled and lowest empty Kohn–Sham levels are given where they lie at the guest, shifted for its images, which can put them outside the gap.", "cells": "The film is modelled by 6 periodic cells, with no surface, which were chosen from 10 for a low energy and a wide gap. First a learned NEP potential quenched them from the melt at a median rate of about 0.5 K/ps under 0.3 GPa, and the learned PET-MAD-S 1.6 annealed those. r²SCAN, in an earlier build of our DFT code, then aged each by keeping whichever of over 100 local disturbances lowered it, and r²SCAN+rVV10 relaxed it to zero stress. This record uses 2 of them.", "check_against_measurements": "This film and charge haven't been checked. In the method's main check, which it missed, singly charged ions' barriers in SiO₂ and As₂Se₃ were about a quarter too low. Six looser comparisons were from 56% too low to 31% too high, and four disputed or doubtful measurements were missed by factors of 2 to 9.", "known_errors": "Cells' barriers scatter by a median 21% of their mean. A missed chain leaves a barrier too high, and a missed site too low. Searched twice as hard from another seed, 11 barriers under 2.8 eV moved by a mean of 7% (37% at worst). Higher ones are usually too high: 11 moved by a mean of 12% (39% at worst), mostly downwards. The RPA, at r²SCAN's structures, differed from 113 full shells' barriers by a mean of 4%, and VASP's r²SCAN from 14 barriers by 1%. In cells four times as large, 9 barriers at charge +1 moved by a mean of 1.4%, and 3 other saddles weren't found again. Real films have rarer and deeper traps, and other defects, than a few small cells do.", "film_alone": {"atoms_in_a_cell": {"As": 42, "Se": 63}, "density_g_per_cm3": 4.47, "r²SCAN_permittivity_at_Γ_as_a_median_of_three_cells": {"static": 10.57, "optical": 7.47}, "gap_at_Γ_eV": {"r²SCAN": 1.52, "r²SCAN+rVV10": 1.5, "PBEsol": 1.23, "HSE06": 2.0, "DD-PBE0": 2.0}, "flaws_summed_over_these_cells": {"As with 4 bonds": 1, "Se with 3 bonds": 2, "Se with 1 bonds": 1}}, "definitions": "A cell's barrier is the highest top on the lowest chain of hops found that takes the guest from its lowest site to a site at least 10 Å away, and counts from the lowest site. The search, in r²SCAN, pulled the guest from the low sites in many directions, ran elastic bands between some of them, converged the saddles that mattered, and relaxed to both sides of each. The other methods were run only at the first site and r²SCAN's one or two highest tops, so they can miss their own highest. It's that atom's own barrier, with no field and no other defect. The charge is the whole cell's, and the barrier has no correction for its images. The film's strain energy is that of its atoms as they stand, with the guest taken away, over the untouched film. Its lasting change compares the last site with the first, each emptied and relaxed. Two of the film's atoms count as bonded up to 0.33 Å over their covalent radii's sum, unless both are Si, Ge, B or P and they share two or more N, O or C neighbours. A bond is listed as broken or made only if their distance also changes by over 0.5 Å, and a metal's contacts with metals, Si or Ge aren't listed.", "this_charge's_mean_energy_over_the_stablest_at_mid-gap_eV": {"r²SCAN": 0.0, "HSE06": 0.0}, "mean_barrier_eV": {"r²SCAN": 1.4, "r²SCAN+rVV10": 1.37, "PBEsol": 1.24, "HSE06": 1.49, "DD-PBE0": 1.38}, "methods_spread_percent_of_r²SCAN's": 18, "methods_agree_on_the_cells'_order": true, "rates": {"about": "log₁₀ of the rate a second of such a move, from each method's mean barrier, with an assumed prefactor of 10¹³ a second, no field, and the film and the charge unchanged. An error of 0.2 eV is 1.5 powers of ten at 400 °C.", "100 °C": {"r²SCAN": -5.9, "r²SCAN+rVV10": -5.5, "PBEsol": -3.7, "HSE06": -7.1, "DD-PBE0": -5.6, "r²SCAN's_slowest_and_fastest_cells": [-7.9, -3.9]}, "400 °C": {"r²SCAN": 2.5, "r²SCAN+rVV10": 2.7, "PBEsol": 3.7, "HSE06": 1.8, "DD-PBE0": 2.7, "r²SCAN's_slowest_and_fastest_cells": [1.4, 3.6]}}, "by_cell": {"cell 1": {"search": "9 paths that a learned potential proposed, 154 pulls (54 of them drawing together atoms of the film that had lost a bond) and 13 bands met 179 sites and 43 converged saddles, in 12,665 force calls, of which the last 3,811 gained little or nothing.", "barrier_eV": {"r²SCAN": 1.55, "r²SCAN+rVV10": 1.53, "PBEsol": 1.53, "HSE06": 1.52, "DD-PBE0": 1.52}, "r²SCAN": {"lowest_site": {"film's_bonds_changed": {"broken": {"As–Se": 3, "Se–Se": 1}, "made": {"As–Se": 3}}, "neighbours_Å": "Se 2.19, Se 2.21, Se 2.28, Se 2.34", "guest's_Bader_charge_e": 1.62, "cell's_moment_μB": 0, "film's_strain_energy_eV": 1.69, "atoms_within_3.6_Å_of_the_guest_xyz": "Se 2.12 0.31 -0.49; Se -0.63 -0.11 2.12; Se -0.35 -1.81 -1.35; Se -1.01 2.08 -0.39; As 2.75 -1.98 -0.33; Se 1.86 -2.25 1.92"}, "highest_top": {"distance_from_the_lowest_site_Å": 7.9, "film's_bonds_changed_since_then": {"broken": {"As–Se": 3}, "made": {"As–Se": 3}}, "neighbours_Å": "Se 2.10, Se 2.23, As 2.28", "guest's_Bader_charge_e": 1.62, "cell's_moment_μB": 0, "film's_strain_energy_eV": 2.3, "atoms_within_3.6_Å_of_the_guest_xyz": "Se -1.68 -1.25 0.07; Se 0.07 2.12 0.69; As 1.97 -0.95 0.63; As -1.73 -1.01 -2.28; Se 1.08 -0.65 -2.87; Se -1.49 1.42 -2.40; Se -0.46 -1.25 3.26; As -2.37 2.55 0.59"}, "hops": [{"top_eV": 1.04, "neighbours_at_the_top_Å": "Se 2.15, Se 2.27, Se 2.29, Se 2.73", "next_site_eV": 0.3, "neighbours_there_Å": "Se 2.16, Se 2.18, Se 2.29, Se 2.37", "guest_moves_Å": 2.5, "film's_largest_move_Å": 1.6, "lesser_sites_passed": 1}, {"top_eV": 1.03, "neighbours_at_the_top_Å": "Se 2.04, Se 2.05", "next_site_eV": 0.33, "neighbours_there_Å": "Se 2.17, Se 2.24, Se 2.29, Se 2.33", "guest_moves_Å": 2.7, "film's_largest_move_Å": 1.2}, {"top_eV": 1.5, "neighbours_at_the_top_Å": "Se 2.09, Se 2.10, As 2.33", "next_site_eV": 1.2, "neighbours_there_Å": "Se 2.15, Se 2.21, As 2.29, Se 2.34", "guest_moves_Å": 3.2, "film's_largest_move_Å": 2.6, "lesser_sites_passed": 3}, {"top_eV": 1.55, "neighbours_at_the_top_Å": "Se 2.10, Se 2.23, As 2.28", "next_site_eV": 1.0, "neighbours_there_Å": "Se 2.14, Se 2.19, Se 2.25, As 2.44", "guest_moves_Å": 1.9, "film's_largest_move_Å": 1.9, "lesser_sites_passed": 1}, {"top_eV": 1.3, "neighbours_at_the_top_Å": "Se 2.13, Se 2.19, Se 2.25", "next_site_eV": 1.22, "neighbours_there_Å": "Se 2.16, Se 2.23, Se 2.30, Se 2.36, As 2.72", "guest_moves_Å": 1.4, "film's_largest_move_Å": 1.0}], "film's_bonds_changed_at_the_end": {"broken": {"As–Se": 3}, "made": {"As–Se": 4}}, "lasting_change_in_the_film_eV": 0.48}}, "cell 2": {"search": "161 pulls and 5 bands met 148 sites and 18 converged saddles, in 7,549 force calls, of which the last 3,929 gained little or nothing.", "barrier_eV": {"r²SCAN": 1.25, "r²SCAN+rVV10": 1.21, "PBEsol": 0.95, "HSE06": 1.45, "DD-PBE0": 1.23}, "r²SCAN": {"lowest_site": {"film's_bonds_changed": {"broken": {"Se–Se": 1}}, "neighbours_Å": "Se 2.19, Se 2.21, Se 2.25, Se 2.36", "guest's_Bader_charge_e": 1.63, "cell's_moment_μB": 0, "film's_strain_energy_eV": 1.92, "atoms_within_3.6_Å_of_the_guest_xyz": "Se 1.90 -0.96 -0.50; Se -1.47 -1.51 0.65; Se -0.60 1.21 -1.80; Se -0.49 1.70 1.56; As 1.58 0.16 -2.62; As -1.34 -0.09 2.99; As 0.16 -3.15 1.46; As -1.75 -0.61 -2.96"}, "highest_top": {"distance_from_the_lowest_site_Å": 6.2, "film's_bonds_changed_since_then": {"broken": {"As–Se": 5}, "made": {"As–Se": 5}}, "neighbours_Å": "Se 2.16, Se 2.19, Se 2.25", "guest's_Bader_charge_e": 1.63, "cell's_moment_μB": 0, "film's_strain_energy_eV": 2.48, "atoms_within_3.6_Å_of_the_guest_xyz": "Se 1.48 0.50 1.49; Se -1.88 0.95 0.63; Se 0.87 -1.20 -1.68; Se -0.05 2.06 -1.99; As 2.32 0.92 -1.53; As -0.58 0.09 -3.20; Se -0.63 -3.35 0.58; As 2.88 -1.44 1.28"}, "hops": [{"top_eV": 1.05, "neighbours_at_the_top_Å": "Se 2.16, Se 2.17, Se 2.17", "next_site_eV": 0.52, "neighbours_there_Å": "Se 2.13, Se 2.15, Se 2.32, As 2.43", "guest_moves_Å": 3.6, "film's_largest_move_Å": 2.0, "lesser_sites_passed": 4}, {"top_eV": 1.23, "neighbours_at_the_top_Å": "Se 2.13, Se 2.23, As 2.41", "next_site_eV": 0.33, "neighbours_there_Å": "Se 2.19, Se 2.21, Se 2.27, Se 2.34", "guest_moves_Å": 3.3, "film's_largest_move_Å": 0.6, "lesser_sites_passed": 1}, {"top_eV": 1.25, "neighbours_at_the_top_Å": "Se 2.16, Se 2.19, Se 2.25", "next_site_eV": 0.67, "neighbours_there_Å": "Se 2.18, Se 2.22, Se 2.23, Se 2.30", "guest_moves_Å": 2.6, "film's_largest_move_Å": 2.5, "lesser_sites_passed": 1}, {"top_eV": 1.0, "neighbours_at_the_top_Å": "Se 2.10, Se 2.15, Se 2.17", "next_site_eV": 0.73, "neighbours_there_Å": "Se 2.20, Se 2.25, Se 2.28, Se 2.31", "guest_moves_Å": 1.6, "film's_largest_move_Å": 1.1, "lesser_sites_passed": 1}, {"top_eV": 1.0, "neighbours_at_the_top_Å": "Se 2.16, Se 2.18, Se 2.22, Se 2.71, As 2.75", "next_site_eV": 0.98, "neighbours_there_Å": "Se 2.19, Se 2.21, Se 2.28, Se 2.38, As 2.74", "guest_moves_Å": 1.7, "film's_largest_move_Å": 0.9}], "film's_bonds_changed_at_the_end": {"broken": {"As–Se": 2}, "made": {"As–Se": 3}}, "lasting_change_in_the_film_eV": 1.27}}}, "doubts": ["Some of these results are doubtful; see the notes after them."], "notes_on_the_results": {"doubts": ["At the lowest site in cell 1, the guest binds to or undoes a flaw of the cell's own (As with 4 bonds, Se with 3 bonds), which may hold some of the charge, and may be rarer in a real film.", "In cell 1 the guest leaves the film damaged, so a lower way probably exists, which may be a collective one.", "In cell 2 the guest leaves the film damaged, so a lower way probably exists, which may be a collective one."]}, "run_times": ["further relaxations at one charge, in r²SCAN at the searches' cutoff, in our DFT code, 2 runs (106 atoms): 123 to 146 s each on one H100.", "a stretch of the search for hops, in r²SCAN at the searches' cutoff, in our DFT code, 3 runs (106 atoms): 412 to 830 s each on one H100.", "searches for saddles and their ends with a learned potential, and not DFT, 2 runs (106 atoms): 562 to 611 s each on one shared H100.", "saddles from proposed paths, in r²SCAN at the searches' cutoff, in our DFT code (106 atoms): 384 s on one H100.", "single points in r²SCAN, with the search for lower states, in our DFT code, 8 runs (105 to 106 atoms): 553 to 2,617 s each on 8 vCPUs (AMD EPYC 9755).", "single points in r²SCAN, then r²SCAN+rVV10, then PBEsol, with the search for lower states, in our DFT code, 6 runs (106 atoms): 342 to 1,371 s each on 8 vCPUs (AMD EPYC 9755).", "single points in HSE06, then DD-PBE0, with the search for lower states, in our DFT code, 6 runs (106 atoms): 23 to 54 s each on one H100.", "relaxations of the film with the guest taken out, in r²SCAN at the searches' cutoff, in our DFT code, 2 runs (105 atoms): 720 to 1,571 s each on 4 vCPUs (AMD EPYC 9755)."]}